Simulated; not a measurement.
{"formula": "Na3Sr3Sb2As", "space_group": "P-62m", "property": "refractive index and optical absorption", "method": {"name": "r²SCAN+rVV10 by independent particles, moved to HSE06's gap, without excitons, local fields, phonons or spin–orbit coupling", "program": "dft", "known_error": "In our tests on 54 crystals with direct gaps over 1.2 eV, it missed the refractive index measured below the gap by 3% on average, while Abbe numbers were about a quarter too high, and absorption near the edge was often only half the measured."}, "notes": ["If p, d or f levels of Sb form a band edge, spin–orbit coupling mixes them, which can shrink the spread between polarisations.", "The onsets share the error of HSE06's gap. In our tests on 150 semiconductors to which it gave 1 to 4 eV, HSE06 missed the measured gap by 0.3 eV on average, and was up to about 1 eV too narrow in ionic ones.", "The remaining notes are on the crystal's structure and ground state.", "The gap in r²SCAN+rVV10 is typically 20 to 30% too narrow, by our tests."], "caution": "Some of these results are doubtful; see the notes after them.", "values": {"refractive_index_at_long_wavelengths": 2.83, "electronic_permittivity": 7.99, "refractive_index_at_589_nm": 3.61, "refractive_index_at_589_nm_by_polarisation": {"across c": 3.63, "along c": 3.58}, "birefringence_at_long_wavelengths": 0.003, "birefringence_at_589_nm": 0.044, "abbe_number": null, "onset_of_direct_absorption_at_1_per_μm_eV": 1.7, "onset_above_band_gap_eV": 0.03, "onset_of_direct_absorption_at_10_per_μm_eV": 2.26, "direct_absorption_at_589_nm_per_μm": 6.1, "efficiency_of_an_ideal_solar_cell_0.5_μm_thick_by_direct_absorption_percent": 27.7}, "structure": {"cell": {"a": 8.096, "c": 4.758}, "sites": [["Na", "3f", 0.2338, 0, 0], ["Sr", "3g", 0.5973, 0, 0.5], ["Sb", "2c", "1/3", "2/3", 0], ["As", "1b", 0, 0, 0.5]], "relaxed_in": "r²SCAN+rVV10", "starting_structure": "a calculated one from the Open Quantum Materials Database"}, "ground_state": {"method": "r²SCAN+rVV10", "program": "dft", "energy_above_hull_meV_per_atom": 9, "magnetic_order": "none"}, "notes_on_the_results": {"notes": ["Every transition is moved up by 0.11 eV, which makes the least direct gap 1.67 eV, as in HSE06. That is also its band gap.", "The transition across r²SCAN+rVV10's least direct gap, at Γ, is allowed: its Kane energy 2|p|²/m is 3.54 eV, as a mean over polarisations (0.00 across c and 11 along c).", "Some polarisation reaches 1 per μm at 1.67 eV, and at 2.00 eV all of them do, a spread of 0.32 eV. By axis, it is first reached at 2.00 eV across c and 1.67 eV along c.", "Up to 9 eV, the mean ε₂, smoothed by 0.1 eV, has a peak of 15 at 3.3 eV.", "Light of 589 nm lies above the direct gap, so the index there is the real part of a complex one, which we haven't tested and which can change fast with the wavelength. The mean index rises by 0.5709 from 656 to 486 nm, for an Abbe number of 4.6, which doesn't count, since the crystal absorbs at or near those wavelengths.", "Sunlight (AM1.5G) offers 23.3 mA/cm² above the band gap of 1.67 eV, of which a film 500 nm thick on a mirror, with no reflection at its front, absorbs 22.0. With only the radiative loss of a perfect absorber with that gap, a film's efficiency would be 27.7%.", "Spin–orbit coupling, which is left out, narrows the least direct gap by 0.10 eV, and may move the onsets by as much."]}, "run_times": {"this_property": ["HSE06 single point with band energies (9 atoms, 45 k-points, bands at 5 k-points): 23 s on 16 vCPUs (AMD EPYC).", "r²SCAN+rVV10 single point with independent-particle optics (9 atoms, 96 k-points, 114 bands, k·p interpolation between the k-points): 86 s on 4 vCPUs (Intel Xeon).", "r²SCAN+rVV10 single point with independent-particle optics (9 atoms, 96 k-points, 1 k-point for the optics, 33 empty bands): 39 s on 4 vCPUs (Intel Xeon).", "Together these used 14 vCPU-minutes."]}}